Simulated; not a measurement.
{"formula": "La2GeSi3", "space_group": "Pmm2", "property": "relaxed structure and formation energy", "method": {"name": "r²SCAN", "program": "dft", "known_error": "On alloys and other crystals with few anions or none in our tests, it missed measured formation enthalpies by 0.05 eV per atom and volumes by 1.5% on average. Its competing phases and elements may have used any of our builds. Put on one zero, their energies agreed within 0.13 meV per atom in nine of ten, but about one magnetic run in fifty ended in another state."}, "notes": ["A learned potential took the relaxation's first steps, and DFT finished it. No distortion of lower symmetry was looked for, except any that an order of spins or orbitals brings, so the crystal may be unstable against one.", "The hull is built from a list of measured and predicted phases of these elements, in the same method. Most of those were relaxed by a learned potential and then loosely by DFT, which in a few left the potential's cell as it was.", "The states at the Fermi level are averaged over about 0.1 eV.", "A label such as La1 counts that element's sites, in the structure's order.", "The formation energy is relative to double hcp La, diamond Ge and diamond Si."], "values": {"formation_energy_eV_per_atom": -0.67, "energy_above_hull_meV_per_atom": 51, "cohesive_energy_eV_per_atom": 4.96, "band_gap_eV": 0.0, "states_at_fermi_level_per_eV_per_atom": 0.6, "unenhanced_sommerfeld_coefficient_mJ_per_K2_per_mol_of_atoms": 1.41, "density_g_per_cm3": 5.38, "volume_Å3_per_atom": 22.38, "magnetic_order": "none", "dimensions_of_bonding": 3, "is_polar": true, "nearest_neighbours_Å": {"Si–Si": 2.36, "Ge–Si": 2.46, "La–Si": 3.21, "La–Ge": 3.25}, "neighbours": {"La1": "10 Si (4 at 3.21, 4 at 3.23 and 2 at 3.27 Å) and 2 Ge at 3.38 Å", "La2": "4 Ge at 3.25 Å and 8 Si (4 at 3.25, 2 at 3.31 and 2 at 3.45 Å)", "Ge": "3 Si (2 at 2.46 and 1 at 2.53 Å) and 6 La (4 at 3.25 and 2 at 3.38 Å)", "Si1": "2 Si at 2.36 Å, 1 Ge at 2.53 Å and 6 La (4 at 3.25 and 2 at 3.27 Å)", "Si2": "3 Si (2 at 2.36 and 1 at 2.39 Å) and 6 La (4 at 3.23 and 2 at 3.31 Å)", "Si3": "1 Si at 2.39 Å, 2 Ge at 2.46 Å and 6 La (4 at 3.21 and 2 at 3.45 Å)"}, "lowest_mixture_of_other_formulas": [{"formula": "LaSi2", "space_group": "I4_1/amd", "share_of_atoms": 0.7, "formation_energy_eV_per_atom": -0.705, "structure_is_from": "the Materials Project"}, {"formula": "La3Ge5", "space_group": "Fdd2", "share_of_atoms": 0.267, "formation_energy_eV_per_atom": -0.855, "structure_is_from": "the Materials Project"}, {"formula": "Si", "share_of_atoms": 0.033}], "energy_above_that_mixture_meV_per_atom": 51}, "structure": {"cell": {"a": 4.059, "b": 4.399, "c": 7.52}, "sites": [["La", "1a", 0, 0, 0], ["La", "1c", 0.5, 0, 0.4909], ["Ge", "1b", 0, 0.5, 0.6592], ["Si", "1b", 0, 0.5, 0.3223], ["Si", "1d", 0.5, 0.5, 0.1626], ["Si", "1d", 0.5, 0.5, 0.8449]], "relaxed_in": "r²SCAN", "before_relaxation": {"source": "a calculated one from the Alexandria database", "space_group": "Pmm2", "cell": {"a": 4.063, "b": 4.338, "c": 7.623}, "sites": [["La", "1a", 0, 0, 0], ["La", "1c", 0.5, 0, 0.4892], ["Ge", "1b", 0, 0.5, 0.6598], ["Si", "1b", 0, 0.5, 0.3219], ["Si", "1d", 0.5, 0.5, 0.1604], ["Si", "1d", 0.5, 0.5, 0.8452]]}}, "notes_on_the_results": {"notes": ["Another structure of this formula, one from OQMD in space group Imm2, lies 36 meV per atom below the crystal. That structure has a formation energy of −0.706 eV per atom and 22.5 Å³ per atom, and is listed with 6 atoms in its primitive cell. On its own mesh of k-points, that structure's gap is zero in r²SCAN.", "No lower state came from starting with parallel or opposed spins."]}, "run_times": {"relaxation_and_ground_state": ["The learned potential PET-MAD, first guess at the structure, which DFT may not use (6 atoms): 11 s on 4 vCPUs (AMD EPYC).", "r²SCAN single point, 12 runs: from 12 s (6 atoms, 252 k-points, light settings) to 26 s (12 atoms, 140 k-points, spin-polarised, light settings) on 4 vCPUs (Intel Xeon), summing to 3.9 min.", "r²SCAN single point (12 atoms, 128 k-points, spin-polarised, light settings): 11 s on 16 vCPUs (Intel Xeon).", "r²SCAN relaxation (6 atoms, 280 k-points, 10 steps): 42 s on 4 vCPUs (Intel Xeon).", "r²SCAN single point with band energies (6 atoms, 336 k-points, bands at 290 k-points): 6 s on 16 vCPUs (AMD EPYC).", "Together these used 24 vCPU-minutes."]}}